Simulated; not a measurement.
{"formula": "TbSb", "space_group": "Fm-3m", "property": "Seebeck coefficient against doping and temperature", "of": {"carriers": "electrons"}, "method": {"name": "Boltzmann equation at a constant relaxation time, on HSE06's bands without spin–orbit coupling, as our own script fitted them to its levels and r²SCAN's", "program": "Our DFT code and BoltzTraP2 26.3.1", "known_error": "In our tests on five undoped semimetals at 300 K, it had the wrong sign in two, and missed the measured coefficients by 8 to 79 μV/K, while it gave another, Fe₂VAl, a false gap of about 1 eV. In later tests with our DFT code on ScAs and WSi₂, whose bands overlap by over 1 eV, it had the right signs, and missed their small coefficients by up to 7 μV/K. Our only test on a doped crystal whose bands overlap by over 0.1 eV in r²SCAN was Cu₃SbSe₄, which is really a semiconductor, and there it missed measured coefficients by up to 370 μV/K. Those tests were with spin–orbit coupling."}, "notes": ["Each mass is that of one parabolic band with as many electrons and the same conductivity or Seebeck coefficient. Those are of the electrons alone, and count the undoped crystal's own among them.", "While one sign of carrier conducts, the coefficient depends on how the relaxation time changes with energy, and not on its length. The second set of values has scattering in proportion to the density of states, which in doped crystals missed measurements by more, nearly always falling short, and sometimes had the wrong sign. Among undoped semimetals it had the measured sign in CoSi, NbP, NbAs, TaAs and ScAs, but on r²SCAN's bands not in Fe₂VAl.", "Doping only moves the Fermi level in the static crystal's bands, which is crude at 10²¹ per cm³. Phonon drag and polarons are left out, and whether the crystal can be so doped or so heated isn't calculated.", "The remaining notes are on the crystal's structure and ground state.", "Tb is calculated as trivalent, with its 4f electrons held in the core, so their moment and levels are left out. Its PAW file is pslibrary's, regenerated with an added f projector that was set by agreement with VASP.", "The ground state's values with spin–orbit coupling are our DFT code's without it, plus the changes that VASP finds in r²SCAN, since our DFT code can't add it with our PAW files that hold 4f electrons in the core."], "caution": "Some of these results are doubtful; see the notes after them.", "structure": {"cell": {"a": 6.185}, "sites": [["Tb", "4a", 0, 0, 0], ["Sb", "4b", 0.5, 0.5, 0.5]], "relaxed_in": "r²SCAN+rVV10", "starting_structure": "a measured one from the Crystallography Open Database"}, "values": {"net_doping_per_cm3": [1e+18, 1e+19, 1e+20, 1e+21], "seebeck_coefficient_microvolt_per_K": {"300 K": [-4, -4, -5, -8], "600 K": [-8, -8, -9, -16], "900 K": [-12, -12, -13, -24]}, "seebeck_coefficient_with_scattering_by_density_of_states_microvolt_per_K": {"300 K": [-1, -1, -1, -2], "600 K": [-3, -3, -3, -4], "900 K": [-4, -4, -4, -5]}, "conductivity_over_relaxation_time_1e18_per_ohm_m_s": {"300 K": [120, 120, 120, 150], "600 K": [120, 120, 120, 150], "900 K": [120, 120, 120, 150]}, "undoped_seebeck_coefficient_microvolt_per_K": {"300 K": -4, "600 K": -8, "900 K": -12}, "undoped_seebeck_coefficient_with_scattering_by_density_of_states_microvolt_per_K": {"300 K": -1, "600 K": -3, "900 K": -4}, "undoped_conductivity_over_relaxation_time_1e18_per_ohm_m_s": {"300 K": 120, "600 K": 120, "900 K": 120}, "undoped_carriers_of_each_sign_per_cm3": {"300 K": 4.2e+20, "600 K": 4.3e+20, "900 K": 4.6e+20}, "fermi_level_above_the_conduction_band_bottom_eV": {"300 K": [0.42, 0.43, 0.45, 0.7], "600 K": [0.42, 0.42, 0.45, 0.69], "900 K": [0.42, 0.42, 0.45, 0.69]}, "conductivity_mass_in_electron_masses": {"300 K": [0.19, 0.19, 0.2, 0.25], "600 K": [0.2, 0.2, 0.2, 0.26], "900 K": [0.2, 0.2, 0.21, 0.26]}, "seebeck_mass_in_electron_masses": {"300 K": [0.45, 0.45, 0.46, 0.55], "600 K": [0.46, 0.46, 0.47, 0.55], "900 K": [0.47, 0.47, 0.48, 0.56]}, "highest_power_factor_over_relaxation_time_1e10_W_per_m_K2_s": {"300 K": 0.98, "600 K": 3.8, "900 K": 8.5}, "doping_at_that_power_factor_per_cm3": {"300 K": 1e+21, "600 K": 1e+21, "900 K": 1e+21}, "seebeck_coefficient_at_that_power_factor_microvolt_per_K": {"300 K": -8, "600 K": -16, "900 K": -24}, "overlap_of_these_bands_eV": 1.06}, "ground_state": {"method": "r²SCAN+rVV10", "program": "our DFT code", "energy_above_hull_meV_per_atom": 0, "magnetic_order_without_4f_moments": "none"}, "notes_on_the_results": {"notes": ["The bands are r²SCAN's, corrected by a fit to HSE06's own levels at 58 k-points. Near the edges the fit misses a point that is left out of it by about 1 meV, on average.", "The bands have an overlap of 1.06 eV, against an overlap of 1.06 eV in r²SCAN. A narrow gap or an overlap can change much with the method, and these results with it. The 4f electrons of Tb are held in the core. That leaves out their moments, which would scatter the carriers, and their levels, which may lie in the gap and trap them.", "Within 0.3 eV of their bottom, the conduction bands have minima at X (3 valleys). Valleys with a barrier of under 15 meV between them count as one.", "These bands leave out spin–orbit coupling, which our DFT code can't give with the PAW files that we made to hold 4f in the core. It would change the coefficient wherever it splits or moves a band's edge. In VASP's r²SCAN, the bands have an overlap of 1.31 eV with it, and an overlap of 1.03 eV without.", "BoltzTraP2 interpolated the bands from 588 k-points that symmetry leaves distinct, and misses further points in and around the overlap by about 2 meV.", "If the real crystal has a gap, even HSE06 may leave it too narrow or closed, since the structure was relaxed without one, which can move the bonds that set it.", "The undoped crystal's own electrons and holes change the coefficient by 10 μV/K or more up to 10²⁰ per cm³ at 300 K, up to 10²¹ at 600 K and up to 10²¹ at 900 K, and the second set's often at heavier doping and lower temperature too. Those values hang on the overlap, and on giving electrons and holes the same relaxation time.", "The undoped values hang on the overlap, and the coefficient above all on the assumption that electrons and holes have the same relaxation time.", "The highest power factor is sought among the dopings of 10¹⁷ to 10²¹ per cm³ that give the coefficient the carriers' own sign, and leave the Fermi level within 0.5 eV of the overlap. At 300, 600 and 900 K it is still rising at one of those limits. At 300, 600 and 900 K its coefficient is under 100 μV/K in size, so the carriers' own conduction of heat would leave a poor thermoelectric."]}, "run_times": {"this_property": ["Our DFT code, r²SCAN single point, 2 runs (2 atoms): 4 s (6×6×6 k-mesh) and 9 s (15×15×15 k-mesh) on 4 vCPUs (Intel Xeon).", "Our DFT code, r²SCAN single point with band energies, 7 runs (2 atoms): from 6 s (1,024 k-points, bands at 8 k-points) to 15 s (1,024 k-points, bands at 245 k-points) on 4 vCPUs (Intel Xeon), summing to 62 s.", "Gaussian-process model of a hybrid's correction to the bands, 3 runs: 1 to 2 s each on 4 vCPUs (AMD EPYC), summing to 4 s.", "Our DFT code, HSE06 single point with band energies, 2 runs (2 atoms, 5×5×5 k-mesh, light settings): 35 s (bands at 20 k-points) and 50 s (bands at 28 k-points) on 16 vCPUs (AMD EPYC).", "BoltzTraP2, band interpolation and Boltzmann transport (2 atoms, 6 bands, 588 irreducible k-points): 29 s on 4 vCPUs (AMD EPYC).", "BoltzTraP2, band interpolation and search for valleys (2 atoms, 6 bands, 588 irreducible k-points): 31 s on 4 vCPUs (AMD EPYC).", "Together these used 32 vCPU-minutes."]}}